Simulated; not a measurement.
{"formula": "TbRu4P12", "space_group": "Im-3", "property": "electric field gradients and quadrupole couplings", "method": {"name": "r²SCAN", "program": "our DFT code", "known_error": "In our tests on 74 crystals, 83 quadrupole couplings of various elements lay typically 10% from the measured ones, and within 25% four times in five, though small ones can be far off."}, "notes": ["The gradients are for atoms at rest. Vzz is the tensor's principal value of largest size. A coupling is the size of eQVzz/h, for the isotope's tabulated quadrupole moment Q (Stone, IAEA, INDC(NDS)-0833, 2021).", "In our tests on five metals of lanthanides with 4f in the core, each relaxed in both codes, our DFT code's and VASP's gradients at atoms other than the lanthanide and Pt differed by up to a quarter, and small ones and their asymmetries by more.", "Any hyperfine field from the 4f moments of Tb is left out.", "The remaining notes are on the crystal's structure and ground state.", "Tb is calculated as trivalent, with its 4f electrons held in the core, so their moment and levels are left out. Its PAW file is pslibrary's, regenerated with an added f projector that was set by agreement with VASP."], "caution": "Some of these results are doubtful; see the notes after them.", "values": {"sites": {"Tb": {"Vzz_1e21_V_per_m2": 0.0}, "Ru": {"Vzz_1e21_V_per_m2": 8.73, "asymmetry": 0.0, "Vzz_axis": "along ⟨111⟩", "isotope": "101Ru", "quadrupole_coupling_size_MHz": 97.1, "highest_NQR_line_MHz": 29.1}, "P": {"Vzz_1e21_V_per_m2": -5.68, "asymmetry": 0.59}}}, "structure": {"cell": {"a": 8.051}, "sites": [["Tb", "2a", 0, 0, 0], ["Ru", "8c", 0.25, 0.25, 0.25], ["P", "24g", 0, 0.1427, 0.357]], "relaxed_in": "r²SCAN", "starting_structure": "a calculated one from the Materials Project"}, "ground_state": {"method": "r²SCAN", "program": "our DFT code", "energy_above_hull_meV_per_atom": 42, "magnetic_order_without_4f_moments": "none"}, "notes_on_the_results": {"notes": ["Among the atoms of Ru, Vzz lies along 4 different directions.", "By Löwdin's projections, Ru's d orbitals hold 7.48 electrons, and dxy + dx²−y² − (dxz + dyz)/2 − dz² is −0.02, with z along the axis of Vzz. These counts move charge from anions to cations, so they compare only between sites with like neighbours, and to about 0.03 electron. A positive imbalance makes Vzz more positive, but uneven p orbitals, which aren't counted, often outweigh it.", "At P, a coarser mesh of k-points may change the gradient by up to a quarter, or by 0.04 × 10²¹ V/m² where it is small."]}, "run_times": {"this_property": ["Our DFT code, r²SCAN single point with electric field gradients (17 atoms, 9×9×9 k-mesh): 9 s on 16 vCPUs (AMD EPYC).", "Our DFT code, r²SCAN single point with electric field gradients (17 atoms, 7×7×7 k-mesh): 12 s on 4 vCPUs (AMD EPYC).", "Our DFT code, r²SCAN single point (17 atoms, 7×7×7 k-mesh): 22 s on 4 vCPUs (AMD EPYC).", "Together these used 4.7 vCPU-minutes."]}}